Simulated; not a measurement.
{"formula": "Ti3Ni4Zn", "space_group": "R-3m", "property": "surface energy and work function", "of": {"face": "(0 1 -1 2)", "terminations": ["half a plane of Ni, with Ni at 0.08 Å and 2 Ti at 0.88 Å beneath it as cut", "half a plane of Ni, with TiZn at 0.82 Å beneath it as cut"]}, "method": {"name": "r²SCAN on a slab", "program": "dft", "known_error": "In our r²SCAN tests, work functions were 0.2 eV too low on average and up to 0.7 (37 faces of 16 crystals), and five elements' mean surface energies within 21% of measurement; compounds' are untested."}, "notes": ["The slab has no spin, so any moment that Ni would take up at the face is left out.", "The surface stress is rough: in our test on one face of a metal, it went from 0.8 to 1.9 N/m with the mesh and the thickness.", "The cut leaves half of one plane on each side, and a face that ends in a whole plane can have very different values.", "The cut breaks 28.0 Ti–Ni (2.48 to 2.66 Å), 14.8 Ni–Ni (2.79 to 2.99 Å), 11.5 Ni–Zn (2.59 to 2.72 Å), 9.9 Ti–Ti (3.03 Å) and 9.9 Ti–Zn (2.89 Å) bonds per nm², for the two new faces together.", "The slab's two sides differ, so its energy and stress are their means, and any pair of numbers is in the order of the terminations.", "The slab is bare and stoichiometric. A learned potential (PET-OMat) chose its cut and starting positions, from which r²SCAN relaxed it, with its middle held. A reconstruction may have been missed, and no other thickness was tried."], "values": {"mean_surface_energy_J_per_m2": 2.17, "work_function_eV": [4.03, 3.56], "mean_tensile_surface_stress_averaged_over_directions_N_per_m": 2.2, "outer_atoms_move_out_from_slab_middle_A": [{"Ni": -0.36}, {"Ni": -0.35}]}, "structure": {"cell": {"a": 4.17, "c": 20.576}, "sites": [["Ti", "3a", 0, 0, 0], ["Ti", "6c", 0, 0, 0.2442], ["Ni", "6c", 0, 0, 0.1205], ["Ni", "6c", 0, 0, 0.3676], ["Zn", "3b", 0, 0, 0.5]], "relaxed_in": "r²SCAN", "starting_structure": "a calculated one from the Alexandria database", "slab": {"atoms": 48, "thickness_A": 10.2, "surface_cell": {"a": 7.27, "b": 8.34, "gamma": 90.0}}}, "ground_state": {"method": "r²SCAN", "program": "dft", "energy_above_hull_meV_per_atom": 30, "magnetic_order": "none"}, "notes_on_the_results": {"notes": ["Another cut of this face gives 2.17 J/m², as the mean of its two sides."]}, "run_times": {"this_property": ["The learned potential PET-OMat, first guess at the structure, which DFT may not use (8 atoms): 12 s on 4 vCPUs (AMD EPYC).", "The learned potential PET-OMat, screening and relaxations of candidate slabs, 3 runs (at most 112 atoms): from 55 s (1 face) to 4.1 min (14 faces) on 16 vCPUs (AMD EPYC), summing to 6.1 min.", "r²SCAN relaxation in a fixed cell, 2 runs (cell with vacuum, 5 steps): 80 s (16 atoms, 81 k-points) and 2.7 min (32 atoms, 45 k-points) on 4 vCPUs (Intel Xeon).", "r²SCAN relaxation in a fixed cell, 4 runs (cell with vacuum): from 43 s (24 atoms, 45 k-points, 5 steps) to 2.1 min (48 atoms, 25 k-points, 5 steps) on 16 vCPUs, summing to 5.2 min.", "r²SCAN single point, 5 runs: from 42 s (16 atoms, 169 k-points, cell with vacuum) to 4.9 min (16 atoms, 1,040 k-points) on 4 vCPUs, summing to 10 min.", "r²SCAN single point, 7 runs: from 27 s (8 atoms, 2,080 k-points) to 2.8 min (48 atoms, 56 k-points, cell with vacuum) on 16 vCPUs (AMD EPYC), summing to 8.6 min.", "Together these used 6.3 vCPU-hours.", "These runs were for 6 cuts of its faces together."]}}